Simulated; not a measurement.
{"series": "Knocking atoms off bare amorphous HfO₂, then modified (O replaced by 2 Br: 1 in the cell, or 0.8 per nm²), along the normal", "what_changes": "the kicked atoms", "about": "These values are gathered from the members' own records, and the series may have further members that aren't given here. A pair of members is compared in the methods that have both. The methods disagree on it if two put it in opposite orders, each by more than any stated margin, and it's otherwise too close to tell if one is within that margin. Signs are counted likewise. A percentage is null where the mean size is within the margin. Agreement between methods doesn't show that they're right.", "quantities": [{"quantity": "the least kick that takes it off, in eV", "methods_and_checks": ["Molecular dynamics in r²SCAN in VASP, on few k-points, with each threshold found to within 3%. Where surfaces are compared, each has one site, chosen for its few bonds to the host, and beside a foreign atom if any is. It needn't be the easiest site. A group's atoms all get the same velocity, and the threshold for a recoil of just one of them could be quite different. A sample was searched again in other functionals. Three thresholds in r²SCAN were checked against electron-beam damage. A threshold's largest part is the energy to free an atom, which was checked by 24 elements' cohesive energies, without zero-point or spin–orbit terms. In r²SCAN those are a mean of 0.36 eV (6%) off, and the differences between elements 0.51 eV (25%), of which 94% have the right sign. The three thresholds meet the marks that were set beforehand, and those differences miss theirs, of 20%. Neither check has a surface of this sort, so it's unchecked."], "members": [{"member": "Br from atom 92, with 2 bonds to Hf", "note": "Its own record lists doubts.", "r²SCAN": 6.39}, {"member": "Hf from atom 82, with 6 bonds to Br and O", "note": "HfBrO₂ leaves. Its own record lists doubts.", "r²SCAN": 18.7}, {"member": "HfBr from atom 82, with 6 bonds to Hf and O", "note": "HfBrO₂ leaves. After a weaker kick it comes back while moving fast sideways, and might then bounce off. Its own record lists doubts.", "r²SCAN": 20.5}]}, {"quantity": "the frozen removal energy, in eV", "methods_and_checks": ["In VASP, on few k-points. The energy to take the kicked atoms far away with every atom frozen, theirs and the slab's, as single points on the r²SCAN structure. The slab and the free atoms are each neutral, and each the lowest that a few starting spins led to. The other methods start from r²SCAN's electronic states, and only rVV10 has long-range dispersion. Nothing relaxes, so it's more than a desorption energy. It can't be measured."], "members": [{"member": "Br from atom 92, with 2 bonds to Hf", "note": "Its own record lists doubts.", "r²SCAN": 5.24, "r²SCAN+rVV10": 5.4, "PBEsol": 5.31, "RPBE": 4.61, "HSE06": 5.09}, {"member": "Hf from atom 82, with 6 bonds to Br and O", "note": "Its own record lists doubts.", "r²SCAN": 23.6, "r²SCAN+rVV10": 23.89, "PBEsol": 23.79, "RPBE": 21.44, "HSE06": 23.52}, {"member": "HfBr from atom 82, with 6 bonds to Hf and O", "note": "Its own record lists doubts.", "r²SCAN": 20.48, "r²SCAN+rVV10": 20.91, "PBEsol": 20.59, "RPBE": 18.13, "HSE06": 20.26}], "agreement": {"margin": 0.1, "all methods": {"on_each_member's_sign": {"agree": 3, "disagree": 0}, "on_each_pair's_order": {"agree": 3, "disagree": 0}}, "r²SCAN+rVV10 against r²SCAN": {"on_each_member's_sign": {"agree": 3, "disagree": 0}, "on_each_pair's_order": {"agree": 3, "disagree": 0}, "mean_difference": 0.293, "mean_absolute_difference_as_percent_of_the_mean_size": 1.8, "mean_absolute_difference_in_changes_between_members_as_percent_of_their_mean_size": 1.5}, "PBEsol against r²SCAN": {"on_each_member's_sign": {"agree": 3, "disagree": 0}, "on_each_pair's_order": {"agree": 3, "disagree": 0}, "mean_difference": 0.123, "mean_absolute_difference_as_percent_of_the_mean_size": 0.8, "mean_absolute_difference_in_changes_between_members_as_percent_of_their_mean_size": 0.7}, "RPBE against r²SCAN": {"on_each_member's_sign": {"agree": 3, "disagree": 0}, "on_each_pair's_order": {"agree": 3, "disagree": 0}, "mean_difference": -1.71, "mean_absolute_difference_as_percent_of_the_mean_size": 10.4, "mean_absolute_difference_in_changes_between_members_as_percent_of_their_mean_size": 9.4}, "HSE06 against r²SCAN": {"on_each_member's_sign": {"agree": 3, "disagree": 0}, "on_each_pair's_order": {"agree": 3, "disagree": 0}, "mean_difference": -0.15, "mean_absolute_difference_as_percent_of_the_mean_size": 0.9, "mean_absolute_difference_in_changes_between_members_as_percent_of_their_mean_size": 0.8}}}]}